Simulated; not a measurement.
{"formula": "Ni3Pd5", "space_group": "P4/mmm", "property": "magnetic ground state among collinear orders", "method": {"name": "r²SCAN", "program": "dft", "known_error": "On metals of V to Ni other than oxides and halides in our tests, it told rightly whether a magnet has a net moment or is an antiferromagnet in 82 of 96, made strong magnets' net moments 14% too large on average, and gave moments to 13 of 22 that have no magnetic order."}, "notes": ["The moments are spins alone, and a site's is that within a sphere whose radius is about 0.4 of its atom's shortest bond.", "A label such as Ni1 counts that element's sites, in the structure's order.", "Moments that are too large can reverse the polarisation's sign, as they do in iron.", "In our tests r²SCAN made most magnetic metals' net moments too large, a few by over half. A weak moment can be several times too large, and even a large one may not be real."], "caution": "Some of these results are doubtful; see the notes after them.", "structure": {"cell": {"a": 2.726, "c": 14.481}, "sites": [["Ni", "1a", 0, 0, 0], ["Ni", "2h", 0.5, 0.5, 0.3786], ["Pd", "1b", 0, 0, 0.5], ["Pd", "2g", 0, 0, 0.2602], ["Pd", "2h", 0.5, 0.5, 0.1184]], "relaxed_in": "r²SCAN", "starting_structure": "a calculated one from the Alexandria database"}, "values": {"magnetic_order": "ferromagnetic", "kind_of_order_is_decided_in_this_method": true, "net_moment_μB_per_formula_unit": 4.42, "magnetisation_T": 0.48, "site_moments_μB": {"Ni1": 1.07, "Ni2": 1.02, "Pd1": 0.34, "Pd2": 0.32, "Pd3": 0.33}, "list_of_orders": [{"order": "parallel spins", "energy_meV_per_magnetic_atom": 0}, {"order": "spins opposed in none of the Ni1–Ni1 pairs at 2.73 Å, all of the Ni2–Ni2 pairs at 3.52 Å and none of the Ni1–Ni2 pairs at 5.81 Å", "energy_meV_per_magnetic_atom": 5.4}, {"order": "spins opposed in none of the Ni1–Ni1 pairs at 2.73 Å, none of the Ni2–Ni2 pairs at 3.52 Å and all of the Ni1–Ni2 pairs at 5.81 Å", "energy_meV_per_magnetic_atom": 8.5}, {"order": "spins opposed in all of the Ni1–Ni1 pairs at 2.73 Å, all of the Ni2–Ni2 pairs at 3.52 Å and half of the Ni1–Ni2 pairs at 5.81 Å", "energy_meV_per_magnetic_atom": 63}]}, "ground_state": {"method": "r²SCAN", "program": "dft", "energy_above_hull_meV_per_atom": 18}, "notes_on_the_results": {"notes": ["By their coarse meshes of k-points, the list's energies can be several meV off.", "The polarisation is averaged over about 0.1 eV, and is negative since it favours the minority spin.", "Learned potentials relaxed some other structures of this formula and put them higher, and DFT didn't calculate them, so one may still be lower.", "This is the lowest state found from 12 collinear starts. The list's distances and energies, per Ni, are from rougher runs with fewer k-points, on the structure relaxed from parallel spins. With the full k-points, and relaxed only where that promised a gain, the best other state lies 15.4 meV per Ni higher. The list leaves out further states, from +15.9 up."]}}